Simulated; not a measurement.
{"fragment": "SiF", "formula": "SiF", "face": "NiSi₂(111)", "about": "Part of a network of reactions for the thermal atomic layer deposition of NiSi2 on itself. The slab was cut from the crystal at rev-vdW-DF2's lattice (a = 5.437 Å), and is 10.9 Å thick, with its lowest 50% of atoms held and Si outermost. In rev-vdW-DF2 it had the lowest surface energy of 18 endings of 9 low-index faces that aren't polar, each in its smallest cell, at chemical potentials midway between those of the film's equilibria with its two neighbouring solids. In rev-vdW-DF2's tests of this slab with Cl, CO and an adatom, a finer k-mesh than the energies' moved an energy of adsorption by up to 0.02 eV (2.5%), a wider cell (where the site was the same) by 0.009 eV (1.1%), and more held layers by 0.01 eV (1.2%), where the percentages are of those energies' mean size.", "method": "Plane-wave PAW DFT. rev-vdW-DF2 made the structures and vibrations, from starts that learned potentials proposed, and r²SCAN+rVV10, optB88-vdW and RPBE are single points on those structures. optB88-vdW is close kin to rev-vdW-DF2, so their agreement shows little, and RPBE has no dispersion, so it binds large fragments too weakly. A star marks what is adsorbed. Each fragment is alone in its cell on a clean face, where a film that grows is crowded and rough. Energies are electronic, with no zero-point energy unless they say so. The slab is Ni36Si72, with its lowest 54 atoms held, in a cell of 1.15 nm² by 27.5 Å, with a dipole correction. Its k-mesh is 2×2 shifted for structures and 3×3 shifted for energies, which are extrapolated from a Gaussian smearing of 0.2 eV. Each energy had a search for lower electronic states. rev-vdW-DF2's also tested for a magnet, and the other methods have spin only where it found one. Free molecules and solids were relaxed in rev-vdW-DF2 too, in cells and meshes of their own, and each method has one cutoff for them and the slab. Atoms count as bonded within 1.22 times the sum of their covalent radii plus 0.1 Å, and hollows of different stacking aren't told apart. Wavenumbers are with the slab held still, so by the reduced mass the stretch of a bond to one of its atoms is too low, by up to about half where that atom is much the lighter.", "search": "The learned potential PET-MAD relaxed 40 starts, which were made by docking it at random sites. It then tried 16 changes to the lowest. Another learned potential relaxed 48 more starts. DFT relaxed 2 of the proposed structures.", "known_errors": ["Against 9 binding energies of H, O and small molecules on Ru, Rh and Ir, derived from measurements, the mean absolute error was 0.33 eV (29% of the mean size) in rev-vdW-DF2, 0.49 (43%) in r²SCAN+rVV10, 0.33 (29%) in optB88-vdW and 0.29 (25%) in RPBE. In rev-vdW-DF2, all of them were too strong. RPBE's error is mostly that of NH₃ and two alkanes, which it binds too weakly or not at all. In rev-vdW-DF2, 7 differences between them of over 0.2 eV (0.61 on average) were 25% off, and 100% had the right sign. So rev-vdW-DF2 missed our pass mark (0.2 eV and 25%, with differences under 50% off and 85% right in sign). Trends between faces are barely tested. No measured case had a halogen, a precursor or a large ligand, or was on Mo or a compound.", "A random 75 early fragments were searched again, about three times as hard and from another seed. In rev-vdW-DF2 that found a state over 0.1 eV lower (3% of a mean formation energy) in 6 of them, by at most 0.8 eV. The larger ones among them had had about 50 to 65 starts on PET-MAD, where later ones have 112."], "first_starts_that_became_something_else_on_PET-MAD": {"F* + Si*": 5}, "formation_energy_eV": {"reaction": "HF(g) + SiH4(g) → SiF* + 2.5 H2(g)", "rev-vdW-DF2": -1.03, "r²SCAN+rVV10": -1.0, "optB88-vdW": -1.04, "RPBE": -0.65, "range": "0.39 eV, 42% of their mean size (0.04 eV without RPBE)", "signs": "agree"}, "in_rev-vdW-DF2": {"bonded": "Si to 1 Ni and 2 Si", "bonds_to_the_slab_Å": {"Si2–Si(s)": [2.4, 2.4], "Si2–Ni(s)": [2.53]}, "own_bonds_Å": {"F1–Si2": 1.63}, "bader_charge_e": -0.01, "bader_charges_e": {"F1": -0.87, "Si2": 0.85}, "work_function_eV": {"clean": 4.74, "with_it": 4.95}, "d_band_centre_of_the_bonded_atoms_when_clean_eV": -2.67, "largest_move_of_a_slab_atom_Å": 0.1, "wavenumbers_cm-1": "71 104 140 190 303 792", "poses_and_their_eV_above_it_on_the_structures_mesh": [["Si to 1 Ni and 2 Si", 0.0], ["Si to 1 Ni and 3 Si", 0.06]], "structure_Å": "F1 0.00 0.00 2.71; Si2 0.99 0.57 1.56; Ni(s) 0.15 0.08 -0.78; Si(s) 2.12 -0.96 0.10; Si(s) 0.23 2.32 0.10"}, "run_times": ["a search for a fragment's poses with the learned potential PET-MAD (110 atoms): 218 s on 16 vCPUs (AMD EPYC).", "relaxations with a learned potential, and not DFT (110 atoms): 5 s on one shared H100.", "rev-vdW-DF2 relaxation of a slab, 3 runs (108 to 110 atoms): 33 to 98 s each on 16 vCPUs (AMD EPYC, Intel Xeon).", "rev-vdW-DF2 single point on a slab, with a search for lower electronic states, 4 runs (108 to 110 atoms): 26 to 386 s each on 16 vCPUs (AMD EPYC, Intel Xeon).", "r²SCAN+rVV10 single point on a slab, with a search for lower electronic states, 2 runs (108 to 110 atoms): 128 to 535 s each on 16 vCPUs (AMD EPYC, Intel Xeon).", "optB88-vdW single point on a slab, with a search for lower electronic states, 2 runs (108 to 110 atoms): 47 to 64 s each on 16 vCPUs (AMD EPYC, Intel Xeon).", "RPBE single point on a slab, with a search for lower electronic states, 2 runs (108 to 110 atoms): 45 to 97 s each on 16 vCPUs (AMD EPYC, Intel Xeon).", "rev-vdW-DF2 force constants of an adsorbate by finite differences in the DFT code (110 atoms): 248 s on 16 vCPUs (Intel Xeon)."]}